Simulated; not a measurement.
{"formula": "BiFeO3", "space_group": "R3c", "property": "a calculation that gave no result", "of": {"calculation": "a search for hops in a learned potential", "settings": {"ion": "O", "by": "vacancy"}}, "method": {"name": "a search for hops in a learned potential, for the crystal as relaxed in r²SCAN+U (U = 2.5 eV on Fe)", "program": "UPET 0.3.1, and the DFT code"}, "notes": ["The remaining notes are on the crystal's structure and ground state.", "In our tests on oxides, the gap in r²SCAN with a U missed measured ones by 0.5 eV on average, and was about as often too wide as too narrow.", "r²SCAN+U can choose the wrong magnetic order, or give one to a crystal that really has none."], "structure": {"cell": {"a": 5.586, "c": 13.906}, "sites": [["Bi", "6a", 0, 0, 0], ["Fe", "6a", 0, 0, 0.2207], ["O", "18b", 0.1094, 0.352, 0.2854]], "relaxed_in": "r²SCAN+U (U = 2.5 eV on Fe)", "starting_structure": "a measured one from the Crystallography Open Database"}, "ground_state": {"method": "r²SCAN+U", "program": "dft", "energy_above_hull_meV_per_atom": 4, "magnetic_order": "antiferromagnetic"}, "notes_on_the_results": {"notes": ["No barrier is given for O by vacancies, since the search in the learned potential failed to reach the saddle of a hop that may decide the barrier. So DFT had no sound path to calculate. The search ran in the learned potential PET-OMat, in a supercell of 80 atoms that repeats every 11.2 Å, with the crystal's lattice held. The vacancy and its saddles were then relaxed again in a cell of 320 atoms (15.9 Å), whose energies are given. The potential has no notion of charge. Energies are counted from the vacancy's lowest form. The lowest hops are one of 3.02 Å in the ab plane, with its saddle at 0.31 eV; one of 2.71 Å in the ab plane, at 0.55 eV; one of 2.83 Å, at 0.62 eV; one of 3.49 Å along ⟨2 −1 1⟩, at 1.45 eV. Of 6 candidate hops, 4 were followed to a saddle. As the potential relaxes them, without DFT, the hops that it followed to a saddle cross the crystal in the ab plane at 0.55 eV, which is at best an upper limit. That figure doesn't count as a value. Halfway along, and roughly relaxed by the potential in the smaller cell, one hop whose saddle wasn't reached lies at 0.32 eV. The search broke down there, so that is no result. Every barrier, place, length and energy here, but the perfect crystal's, comes from structures that the learned potential relaxed and DFT didn't. Fixed settings of the search for hops, unless a run says otherwise: BFGS relaxes the defect's forms to 0.015 eV/Å or for 150 steps, whichever comes first. A band starts with 5 to 9 images between its ends, and has springs of 1 eV/Å² and the improved tangent. FIRE moves it to 0.3 eV/Å or for 25 steps, and then, with its top image climbing and looser limits for the others, to 0.04 eV/Å or for 80 steps. A band that passes a resting place is split there. A top image that hasn't settled is then moved on its own, by BFGS. A hop is given up if its ends relax to other places, if over 0.12 eV/Å is left on its top image, or if an atom jumps over 2.2 Å between images. In a larger cell BFGS relaxes each form and saddle to 0.01 eV/Å or for 110 steps, with a saddle kept from moving along its band. Any band still running 120 minutes into the search is stopped, and so is any relaxation at 180 minutes. Within one search, any second potential only recalculates the energies, with no atom moved, and its figures aren't given here."]}, "run_times": {"this_calculation": ["The learned potential PET-OMat, relaxations and nudged elastic bands for a vacancy's hops (79 atoms, at least 4 paths, minima and saddles relaxed again with 319 atoms): 2.6 min on 16 vCPUs (Intel Xeon)."]}}